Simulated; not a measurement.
{"property": "binding energies and charge levels of a defect pair", "host": "SiGe, ordered as zinc blende (the real alloy is random)", "formula": "SiGe", "space_group": "F-43m", "defect": "a vacancy of Ge next to an interstitial H", "symbol": "v_Ge–H_i", "method": "The defects' values and the gaps are calculated by DFT, and not measured. The main ones are the hybrid HSE06's, with r²SCAN's beside them where those were obtained. The program is the DFT code (and for some runs version 0.2.0), a plane-wave PAW code, at 420 eV, with one mean-value k-point in each supercell. In every functional the cell is held at r²SCAN's lattice, and the host's sites and the distances between them are r²SCAN's. At each charge r²SCAN relaxed many starts in the small cell (sites, bonds made or broken, spins and random moves), and the best of those in the main cell. HSE06 then relaxed the best few at the charges that might be stable, with further starts where a carrier might settle on one atom. In the main cell the lowest states' energies add r²SCAN's change from that k-point to a 2×2×2 mesh. Charged cells have Kumagai and Oba's correction (Phys. Rev. B 89, 195205), by our own code, with the static permittivity. Band edges are the perfect crystal's in the same functional, a hybrid's from a coarse mesh plus r²SCAN's change to a fine one, and they aren't shifted to the measured gap. As a check of the size, r²SCAN's lowest structures were relaxed again in the large cell. There is no spin–orbit coupling, dispersion term or vibrational energy. Each run's spin is collinear and fixed. Open shells with no net spin were tried only on dangling bonds in a covalent crystal, or where some moments had turned over by themselves. Holes on separate anions were mostly tried only with parallel spins, so their net spin is undecided.", "known_error": "Against 60 measured levels of pairs, most of them in Si and none a deep one in an oxide, this method's HSE06 missed by 0.09 eV on average and by at most 0.42, so close levels or spins may be in the wrong order, and 14 of the 60 came out metastable or at or beyond a band's edge. Against 18 measured binding energies HSE06 missed by 0.21 eV on average and by at most 0.74, nearly always binding too strongly. Other functionals' values weren't checked against measurements. Levels in wide-gap oxides and nitrides are probably less sure, since they move with the share of exact exchange. The large cell moved about 95% of r²SCAN's levels and bindings by 0.09 eV or less, though it tends to move a layered host's further. Searching 61 defects again, with three times the random moves, found a lower state in HSE06 for 5 of them, by 0.2 to 0.5 eV, and at 7 of 183 stable charges.", "definitions": "The two parts are nearest neighbours of their kinds of site, and an interstitial lies beside its partner or on an atom beside it. A binding energy is the separate parts' energy less the pair's, so it's positive where they attract. At a fixed charge the parts share it in the cheapest way that their counted states allow, which may leave a hole (h⁺) or an electron (e⁻) to the crystal. At a given Fermi level each has its own stable charge, and electrons come and go at that level. A neutral defect is the lowest of its neutral state and its charged ones with their carriers given to the crystal, at the band's edge or self-trapped. Each charge has the lowest sites, shape and spin that were found for it, so a level may join states on unlike sites. Levels are thermodynamic. Stable charges, structures and unlabelled values are HSE06's. A level at or just beyond an edge is of a localised state, and may lie inside the real gap, above all where HSE06's is too narrow. Another functional's values are for the same charges, from its own valence band, and may lie outside its own gap. They're left out where no such state was obtained in it, or its lowest isn't counted. A state isn't counted if a carrier has over 30% of its weight spread on the far half of the atoms, so shallow, hydrogen-like levels are missing, and such a donor or acceptor shows as charged across the gap. Nor is one in which the host breaks down at an extreme charge, by joining its anions with more holes than the parts bring or by further atoms leaving their sites, though most that have a milder charge's shape do count, as do most pairs with v_O at +2. Such states weren't searched in full. A state's energy is its cell's less the perfect cell's, with its electrons exchanged at the valence band's top and no reservoir for its atoms. Its nearest atoms are in Å from its middle. An atom's moment is the spin in its share of the cell, which can be a neighbour's dangling bond's. A small v is a vacancy.", "notes_with_values_in_HSE06_unless_they_name_another_method": ["Some of these results are doubtful; see the notes after them."], "band_gap_eV": {"HSE06": 1.1, "r2SCAN": 0.77}, "binding_energies": {"at_fixed_charge": [{"reaction": "v_Ge(-1) + H_i(+1) → v_Ge–H_i(0)", "binding_eV": {"HSE06": 2.29, "r2SCAN": 2.26, "r2SCAN_in_the_large_cell": 2.27}}, {"reaction": "v_Ge(0) + H_i(-1) → v_Ge–H_i(-1)", "binding_eV": {"HSE06": 2.31, "r2SCAN": 2.21, "r2SCAN_in_the_large_cell": 2.21}}, {"reaction": "v_Ge(-1) + H_i(-1) → v_Ge–H_i(-2)", "binding_eV": {"HSE06": 1.87, "r2SCAN": 1.79, "r2SCAN_in_the_large_cell": 1.78}}], "by_fermi_level_in_HSE06": [{"fermi_level": "the valence band's top", "reaction": "v_Ge(0) + H_i(+1) + e⁻ → v_Ge–H_i(0)", "binding_eV": {"HSE06": 1.77}}, {"fermi_level": "mid-gap", "reaction": "v_Ge(-1) + H_i(-1) → v_Ge–H_i(-1) + e⁻", "doubt": "Undecided, since in HSE06 it would move by -0.3 eV with the rearranged states that aren't counted.", "binding_eV": {"HSE06": 2.28}}, {"fermi_level": "the conduction band's bottom", "reaction": "v_Ge(-3) + H_i(-1) → v_Ge–H_i(-2) + 2 e⁻", "doubt": "Undecided, since in HSE06 it would move by -0.5 eV with the rearranged states that aren't counted.", "binding_eV": {"HSE06": 1.52}}], "between_neutral_defects_in_HSE06": {"binding_eV": {"HSE06": 2.57}, "with_their_carriers_in_the_crystal": []}}, "stable_charges_in_HSE06": [0, -1, -2], "charge_transition_levels": [{"transition": "(0/-1)", "above_valence_band_eV": {"HSE06": 0.45, "r2SCAN": 0.3, "r2SCAN_in_the_large_cell": 0.31}, "below_conduction_band_in_HSE06_eV": 0.65}, {"transition": "(-1/-2)", "above_valence_band_eV": {"HSE06": 0.96, "r2SCAN": 0.76, "r2SCAN_in_the_large_cell": 0.76}, "below_conduction_band_in_HSE06_eV": 0.13}], "levels_at_or_just_beyond_an_edge_in_HSE06": [{"transition": "(+1/0)", "above_valence_band_eV": {"HSE06": -0.02, "r2SCAN": -0.07, "r2SCAN_in_the_large_cell": 0.01}, "below_conduction_band_in_HSE06_eV": 1.11}, {"transition": "(-2/-3)", "above_valence_band_eV": {"HSE06": 1.18, "r2SCAN": 1.01, "r2SCAN_in_the_large_cell": 0.99}, "below_conduction_band_in_HSE06_eV": -0.08}], "parts_alone": {"v_Ge": {"stable_charges_in_HSE06": [0, -1, -2, -3], "charge_transition_levels": [{"transition": "(0/-1)", "above_valence_band_eV": {"HSE06": 0.52, "r2SCAN": 0.34, "r2SCAN_in_the_large_cell": 0.33}, "below_conduction_band_in_HSE06_eV": 0.57}, {"transition": "(-1/-2)", "above_valence_band_eV": {"HSE06": 0.81, "r2SCAN": 0.61, "r2SCAN_in_the_large_cell": 0.63}, "below_conduction_band_in_HSE06_eV": 0.28}, {"transition": "(-2/-3)", "above_valence_band_eV": {"HSE06": 1.03}, "below_conduction_band_in_HSE06_eV": 0.06}], "levels_at_or_just_beyond_an_edge_in_HSE06": [{"transition": "(+1/0)", "above_valence_band_eV": {"HSE06": -0.07, "r2SCAN": -0.11, "r2SCAN_in_the_large_cell": -0.06}, "below_conduction_band_in_HSE06_eV": 1.17}]}, "H_i": {"stable_charges_in_HSE06": [1, -1], "charge_transition_levels": [{"transition": "(+1/-1)", "above_valence_band_eV": {"HSE06": 0.49, "r2SCAN": 0.29, "r2SCAN_in_the_large_cell": 0.29}, "below_conduction_band_in_HSE06_eV": 0.6}], "levels_of_metastable_charges_between": [{"transition": "(+1/0)", "above_valence_band_eV": {"HSE06": 0.8, "r2SCAN": 0.55, "r2SCAN_in_the_large_cell": 0.52}, "below_conduction_band_in_HSE06_eV": 0.3}, {"transition": "(0/-1)", "above_valence_band_eV": {"HSE06": 0.19, "r2SCAN": 0.03, "r2SCAN_in_the_large_cell": 0.06}, "below_conduction_band_in_HSE06_eV": 0.91}]}}, "states": [{"method": "HSE06, with r²SCAN's change to the finer mesh in its energy", "charge": 1, "stable_for_fermi_levels_eV": null, "net_spin_μB": 0, "structure": "One H lies between the sites, with 1 Si at 1.48 Å. A 4-fold site of Ge is empty, 1.08 Å from the H.", "energy_eV": {"HSE06": 4283.396}, "of_which_Kumagai_Oba_correction_eV": 0.005}, {"method": "HSE06, with r²SCAN's change to the finer mesh in its energy", "charge": 0, "stable_for_fermi_levels_eV": [0.0, 0.45], "net_spin_μB": 1, "structure": "One H lies between the sites, with 1 Si at 1.49 Å. A 4-fold site of Ge is empty, 1.08 Å from the H. Its largest moments, in μB, are 0.49 on Si.", "energy_eV": {"HSE06": 4283.379}, "of_which_Kumagai_Oba_correction_eV": 0, "nearest_atoms": ["H -0.35 0.29 -0.29", "Si -1.15 1.18 -1.18", "Si 1.75 -1.36 -0.72", "Si 1.75 0.72 1.36", "Si -1.00 -1.68 1.68", "Ge -2.48 -0.27 -2.52", "Ge -2.48 2.52 0.27", "Ge 0.34 2.50 -2.50"], "next_state_found": {"method": "HSE06, with r²SCAN's change to the finer mesh in its energy", "higher_by_eV": {"HSE06": 0.1}, "net_spin_μB": 1, "structure": "One H lies between the sites, with 1 Si at 1.49 Å. A 4-fold site of Ge is empty, 1.07 Å from the H. Its largest moments, in μB, are 0.32 on Si and 0.30 on Si."}}, {"method": "HSE06, with r²SCAN's change to the finer mesh in its energy", "charge": -1, "stable_for_fermi_levels_eV": [0.45, 0.96], "net_spin_μB": 0, "structure": "One H lies between the sites, with 1 Si at 1.49 Å. A 4-fold site of Ge is empty, 1.12 Å from the H.", "energy_eV": {"HSE06": 4283.827}, "of_which_Kumagai_Oba_correction_eV": 0.149, "nearest_atoms": ["H -0.35 -0.29 0.33", "Si -1.16 -1.20 1.18", "Si 1.43 -0.38 -1.34", "Si -0.74 1.39 -1.73", "Si 1.81 1.35 0.75", "Ge -2.49 0.25 2.51", "Ge -2.48 -2.52 -0.31", "Ge 0.34 -2.52 2.49"], "next_state_found": {"method": "HSE06, with r²SCAN's change to the finer mesh in its energy", "higher_by_eV": {"HSE06": 0.07}, "net_spin_μB": 0, "structure": "One H lies between the sites, with 1 Si at 1.49 Å. A 4-fold site of Ge is empty, 1.10 Å from the H."}}, {"method": "HSE06, with r²SCAN's change to the finer mesh in its energy", "charge": -2, "stable_for_fermi_levels_eV": [0.96, 1.1], "net_spin_μB": 1, "structure": "One H lies between the sites, with 1 Si at 1.49 Å. A 4-fold site of Ge is empty, 1.06 Å from the H. Its largest moments, in μB, are 0.20 on Si and 0.20 on Si.", "energy_eV": {"HSE06": 4284.791}, "of_which_Kumagai_Oba_correction_eV": 0.472, "nearest_atoms": ["H -0.36 -0.27 0.27", "Si -1.12 -1.18 1.18", "Si 1.63 -0.75 -1.36", "Si 1.63 1.36 0.76", "Si -0.75 1.47 -1.47", "Ge -2.45 -2.53 -0.26", "Ge -2.45 0.26 2.53", "Ge 0.36 -2.51 2.51"]}, {"method": "HSE06, with r²SCAN's change to the finer mesh in its energy", "charge": -3, "stable_for_fermi_levels_eV": null, "net_spin_μB": 0, "structure": "One H lies between the sites, with 1 Si at 1.50 Å. A 4-fold site of Ge is empty, 1.02 Å from the H.", "energy_eV": {"HSE06": 4285.966}, "of_which_Kumagai_Oba_correction_eV": 0.955}], "search": {"charges_tried": [-5, -4, -3, -2, -1, 0, 1, 2, 3], "r2SCAN_relaxations_in_the_small_cell": 595, "r2SCAN_relaxations_in_the_main_cell": 73, "HSE06_relaxations": 16}, "host_crystal": {"lattice": "relaxed in r²SCAN", "primitive_cell_Å": ["2.7725 -2.7725 0.0000", "-2.7725 0.0000 -2.7724", "2.7725 2.7725 0.0000"], "atoms_Å": ["Ge 2.7725 2.7725 0.0000", "Si 1.3863 -1.3863 -1.3862"], "static_permittivity_in_r2SCAN_xx_yy_zz": [13.0, 13.0, 13.0], "supercells": {"small": {"atoms": 64, "nearest_image_Å": 11.1}, "main": {"atoms": 216, "nearest_image_Å": 16.6, "matrix": [[3, 6, 3], [3, 0, 3], [3, 0, -3]], "k_point": [0.23, -0.23, -0.25]}, "large": {"atoms": 512, "nearest_image_Å": 22.2}}}, "notes_on_the_results": {"notes_with_values_in_HSE06_unless_they_name_another_method": ["v_Ge–H_i(+1) is metastable: in r²SCAN the same atoms are 0.62 eV lower as another defect, which isn't counted and wasn't itself searched. There: One Si lies on a 4-fold site of Ge, with 1 H at 1.48 Å and 3 Si at 2.35 Å. One H lies between the sites, with 1 Si at 1.48 Å. A 4-fold site of Si is empty, 2.57 Å from the Si and 1.09 Å from the H. Those two atoms are 1.48 Å apart.", "v_Ge–H_i(0) is metastable: in r²SCAN the same atoms are 0.58 eV lower as another defect, which isn't counted and wasn't itself searched. There: One Si lies on a 4-fold site of Ge, with 1 H at 1.49 Å and 3 Si at 2.35 Å. One H lies between the sites, with 1 Si at 1.49 Å. A 4-fold site of Si is empty, 2.57 Å from the Si and 1.09 Å from the H. Those two atoms are 1.49 Å apart. Its largest moments, in μB, are 0.33 on Ge and 0.23 on Ge.", "v_Ge–H_i(-1) is metastable: in r²SCAN the same atoms are 0.53 eV lower as another defect, which isn't counted and wasn't itself searched. There: One H lies between the sites, with 1 Si at 1.48 Å. One Si lies on a 4-fold site of Ge, with 1 H at 1.48 Å and 3 Si at 2.35 Å. A 4-fold site of Si is empty, 1.11 Å from the H and 2.58 Å from the Si. Those two atoms are 1.48 Å apart.", "v_Ge–H_i(-1) has another spin within 0.1 eV, so its spin is undecided.", "v_Ge–H_i(-2) is metastable: in r²SCAN the same atoms are 0.37 eV lower as another defect, which isn't counted and wasn't itself searched. There: One Si lies on a 4-fold site of Ge, with 3 Si at 2.35 to 2.38 Å and 1 H at 2.78 Å. One H lies between the sites, with 1 Ge at 1.53 Å. A 4-fold site of Si is empty, 2.23 Å from the Si and 1.02 Å from the H. Those two atoms are 2.78 Å apart. Its largest moments, in μB, are 0.34 on Si and 0.12 on Ge.", "v_Ge–H_i(-3) is metastable: in r²SCAN the same atoms are 0.77 eV lower as another defect, which isn't counted and wasn't itself searched. There: One Si lies on a 4-fold site of Ge, with 1 H at 1.48 Å and 3 Si at 2.35 Å. One H lies between the sites, with 1 Si at 1.48 Å. A 4-fold site of Si is empty, 2.56 Å from the Si and 1.08 Å from the H. Those two atoms are 1.48 Å apart.", "v_Ge(+1) is metastable: in r²SCAN the same atoms are 0.64 eV lower as another defect, which isn't counted and wasn't itself searched. There: One Si lies on a 4-fold site of Ge, with 3 Si at 2.35 Å. A 4-fold site of Si is empty, 2.45 Å from the Si. Its largest moments, in μB, are 0.56 on Si.", "v_Ge(0) is metastable: in r²SCAN the same atoms are 0.52 eV lower as another defect, which isn't counted and wasn't itself searched. There: One Si lies on a 4-fold site of Ge, with 3 Si at 2.36 to 2.41 Å. A 4-fold site of Si is empty, 2.23 Å from the Si.", "v_Ge(-1) is metastable: in r²SCAN the same atoms are 0.57 eV lower as another defect, which isn't counted and wasn't itself searched. There: One Si lies on a 4-fold site of Ge, with 3 Si at 2.35 to 2.37 Å. A 4-fold site of Si is empty, 2.33 Å from the Si. Its largest moments, in μB, are 0.43 on Si, 0.31 on Ge and -0.29 on Ge.", "v_Ge(-1) has another spin within 0.1 eV, so its spin is undecided.", "v_Ge(-2) is metastable: in r²SCAN the same atoms are 0.67 eV lower as another defect, which isn't counted and wasn't itself searched. There: One Si lies on a 4-fold site of Ge, with 3 Si at 2.36 Å. A 4-fold site of Si is empty, 2.29 Å from the Si. Its largest moments, in μB, are 0.44 on Si, 0.25 on Ge and 0.25 on Ge.", "v_Ge(-2) is metastable: in HSE06 the same atoms are 0.58 eV lower as another defect, which isn't counted and wasn't itself searched. There: One Si lies 0.77 Å from a 4-fold site of Ge, with 3 Si at 2.47 to 2.51 Å and 3 Ge at 2.91 to 3.02 Å. A 4-fold site of Si is empty, 1.63 Å from the Si.", "v_Ge(-3) is metastable: in r²SCAN the same atoms are 1.57 eV lower as another defect, which isn't counted and wasn't itself searched. There: One Si lies on a 4-fold site of Ge, with 3 Si at 2.36 to 2.37 Å. A 4-fold site of Si is empty, 2.21 Å from the Si. Its largest moments, in μB, are 0.39 on Si."]}, "run_times": ["search of many r²SCAN relaxations, four at a time, in the small cell, 15 runs (63 to 65 atoms): 130 to 1,849 s each on 16 vCPUs (AMD EPYC).", "r²SCAN relaxation, in the main cell, 74 runs: 5 to 16 s each on one H100.", "HSE06 band edges, in the primitive cell (2 atoms): 12 s on 32 vCPUs (AMD EPYC).", "r²SCAN band edges, in the primitive cell, 2 runs (2 atoms): 7 to 19 s each on 32 vCPUs (AMD EPYC).", "HSE06 relaxation, in the main cell, 17 runs: 10 to 59 s each on one H100.", "r²SCAN single point, in the main cell on 2×2×2 k-points, 18 runs: 7 to 14 s each on one H100.", "r²SCAN single point, in the main cell, 8 runs: 4 to 6 s each on one H100.", "r²SCAN relaxation, in the large cell, 6 runs: 13 to 33 s each on one H100."]}